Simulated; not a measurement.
{"formula": "Y6SiP2Se3", "space_group": "C2/m", "property": "Bader charges", "method": {"name": "r²SCAN, with Bader's analysis of the density", "program": "our DFT code", "known_error": "In our tests on over 100 crystals, our DFT code's and VASP's mean charges of an element differed by 0.01 e in the median, and by about 0.3 e at most, in perchlorates, where our DFT code's match a calculation with all the electrons."}, "notes": ["Sites are numbered by element in the order of the structure's list, and are given only where an element's atoms differ by 0.05 e or more.", "A Bader charge is not an oxidation state: in a salt it's usually smaller, and in an alloy it also counts how the atoms share the space.", "Our own script averages the atoms' charges, and gives any maximum of the density on a bond between two like atoms of a non-metal or metalloid to those atoms.", "Electrons between the atoms, as in an electride, count as an atom's unless the density has a maximum there."], "structure": {"cell": {"a": 17.809, "b": 4.055, "c": 8.187, "beta": 103.97}, "sites": [["Y", "4i", 0.1626, 0, 0.0942], ["Y", "4i", 0.1713, 0, 0.5722], ["Y", "4i", 0.4962, 0, 0.7588], ["Si", "2a", 0, 0, 0], ["P", "4i", 0.3325, 0, 0.6651], ["Se", "2c", 0, 0, 0.5], ["Se", "4i", 0.3324, 0, 0.1678]], "relaxed_in": "r²SCAN", "starting_structure": "a calculated one from the Alexandria database"}, "values": {"mean_charges_e": {"Y": 1.78, "Si": -2.14, "P": -2.02, "Se": -1.5}, "charges_of_unlike_sites_e": {"Y1": 1.78, "Y2": 1.81, "Y3": 1.75}, "mean_basin_volumes_Å3": {"Y": 15.7, "Si": 33.2, "P": 31.1, "Se": 32.5}}, "ground_state": {"method": "r²SCAN", "program": "our DFT code", "energy_above_hull_meV_per_atom": 1, "magnetic_order": "none"}, "run_times": {"this_property": ["Our DFT code, r²SCAN single point with Bader charges (12 atoms, 288 k-points): 15 s on 16 vCPUs (AMD EPYC)."]}}